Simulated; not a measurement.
{"formula": "Sr2ZnHfS5", "space_group": "Cmc2_1", "property": "piezoelectric response", "method": {"name": "r²SCAN, from the Berry phases and stresses of strained cells, the Born charges and the vibrations at Γ, at 0 K", "program": "dft", "known_error": "In our tests of r²SCAN on three crystals like wurtzite, d₃₃ was 2 to 20% from the measured one, and a soft crystal's coefficients, or those whose electrons' and atoms' parts largely cancel, can be much further off."}, "notes": ["The coefficients are the independent ones of one domain, in Voigt's notation, with x along a and y in the plane of a and b. e is for a held strain, and d for a free crystal. Both change sign in the inverted crystal.", "The values leave out spin–orbit coupling.", "The remaining notes are on the crystal's structure and ground state.", "The gap in r²SCAN is typically 20 to 30% too narrow, by our tests."], "structure": {"cell": {"a": 3.875, "b": 17.241, "c": 12.283}, "sites": [["Sr", "4a", 0, 0.1078, 0], ["Sr", "4a", 0, 0.1255, 0.3705], ["Zn", "4a", 0, 0.4447, 0.237], ["Hf", "4a", 0, 0.2109, 0.6643], ["S", "4a", 0, 0.0612, 0.6338], ["S", "4a", 0, 0.2845, 0.0247], ["S", "4a", 0, 0.3037, 0.3048], ["S", "4a", 0, 0.3539, 0.6794], ["S", "4a", 0, 0.4999, 0.4023]], "relaxed_in": "r²SCAN", "starting_structure": "a calculated one from the Alexandria database"}, "values": {"largest_longitudinal_e_C_per_m2": 0.53, "largest_longitudinal_d_pC_per_N": 8.6, "largest_shear_d_pC_per_N": 8.0, "size_of_hydrostatic_d_pC_per_N": 6.8, "largest_longitudinal_g_mV_m_per_N": 57.9, "largest_thickness_coupling_k2_percent": 2.8, "largest_shear_thickness_coupling_k2_percent": 1.0, "largest_clamped_film_e31f_C_per_m2": 0.27, "largest_harvesting_figure_GPa": 0.52, "e_C_per_m2": {"e15": 0.1, "e24": -0.06, "e31": 0.15, "e32": 0.23, "e33": 0.53}, "d_pC_per_N": {"d15": 2.8, "d24": -2.1, "d31": -0.5, "d32": -1.3, "d33": 8.6}, "elastic_constants_GPa": {"C11": 130, "C12": 28.8, "C13": 29.0, "C22": 80.0, "C23": 41.0, "C33": 70.3, "C44": 28.2, "C55": 35.8, "C66": 34.9}}, "ground_state": {"method": "r²SCAN", "program": "dft", "energy_above_hull_meV_per_atom": 24, "magnetic_order": "none"}, "notes_on_the_results": {"notes": ["The longitudinal e is largest in size along c, at +0.53 C/m². Of that, −0.06 comes from the electrons with the atoms held, and +0.59 from the atoms' shifts.", "A plate's most nearly longitudinal thickness vibration has a coupling k² of up to 2.8%, with the plate's normal along c. Along it, the static permittivity with the cell held is 16.2, and the stiffness against stretching is 70 GPa. A shear thickness vibration's k² is up to 1.0%, with the normal along (x, y, z) = (0.00, 0.50, 0.87). Its motion is along (x, y, z) = (0.00, 0.81, −0.58), with an e of 0.17 C/m² in size and a stiffness at zero field of 19.1 GPa. The static permittivity along that normal is 15.9.", "In a film that its substrate holds in the plane, the transverse coefficient e₃₁,f, which is the charge on its faces for a stretch in the plane, is up to 0.27 C/m² in size, with the film's normal along (x, y, z) = (0.00, 0.79, 0.61). With that normal, e₃₁,f is +0.27 C/m² for a stretch along (x, y, z) = (0.00, −0.61, 0.79), against +0.03 for one across that. Of the +0.27, +0.05 comes from the electrons with the atoms held, and +0.22 from the atoms' shifts. The harvesting figure e₃₁,f²/ε is up to 0.52 GPa, with the normal along (x, y, z) = (0.00, 0.80, 0.61), where the film's relative permittivity is 15.4.", "In size, the largest longitudinal d is 8.6 pC/N, along c. The largest voltage coefficient g of a plate with electrodes on its faces, which is d over the free crystal's permittivity, both along its normal, is 57.9 mV m/N, along c. The largest shear coefficient of any cut is 8.0 pC/N in size, with the field along (x, y, z) = (0.00, 0.55, 0.83), and the shear in a plane that contains the field. The hydrostatic coefficient, which is the polarisation that an equal pressure on all sides gives, is 6.8 pC/N in size. For a field along the polar axis, in whichever sense gives the larger result, the least of the three principal strain coefficients is −1.3 pC/N."]}, "run_times": {"this_property": ["r²SCAN DFPT Γ-point phonons, permittivity and Born charges with their ground state (18 atoms, 81 k-points, further k-points of its own for the field's response): 3.5 min on 16 vCPUs (Intel Xeon).", "r²SCAN single point with Berry-phase polarisation, 7 runs (18 atoms, 243 k-points): 35 to 74 s each on 16 vCPUs (Intel Xeon), summing to 6.0 min.", "Together these used 2.5 vCPU-hours."]}}